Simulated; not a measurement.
{"formula": "ZrVCl6", "space_group": "P-31c", "property": "orbital make-up of the electronic states", "method": {"name": "r²SCAN+U+rVV10 (U = 1 eV on V), with Löwdin's projections of the states", "program": "our DFT code", "known_error": "In our tests on eleven compounds of Cr to Ni, VASP's U, which acts on other orbitals than our DFT code's, gave the d states 1 to 9 points more of the valence edge, in one made the lowest empty state another band's, and moved the d states' centre up by up to 0.4 eV and the anion's p down by up to 0.6 in the five where those were compared, while another choice of orbitals often changes a share by 10 to 60% of itself."}, "notes": ["Our DFT code projects the states on free atoms' orbitals, made orthogonal by Löwdin's method, and our own script averages over energy, so counts and shares are approximate.", "A shell's centre is the mean energy of the middle 80% of its filled states, over all its element's atoms, and its marks are the means around their 10% and 90% points. Its count includes its share of the bonds, so a formally empty shell has one too.", "Energies are from the valence-band top, and states are counted down to −17 eV. A shell may have gaps between its marks, so its centre is a mean and needn't be a level. Weight in a distant band can pull a mark far out, and the centre too.", "The U lowers the filled states of the shell that it acts on and raises the empty ones, so these figures depend on its size.", "The shares of the highest filled and the lowest empty state are means over any states that are degenerate with them. Those within 0.3 eV can differ, since a flatter band nearby can outweigh that state.", "The rest of the states lies in shells that aren't named, such as most elements' outer s, or in no orbital, as between the atoms. Most metals' empty p shells aren't projected on, so their neighbours' counts and shares take in part of that weight.", "The remaining notes are on the crystal's structure and ground state.", "In our tests on five chlorides and bromides, the gap in r²SCAN with a U was up to 1.5 eV too narrow.", "r²SCAN+U+rVV10 can choose the wrong magnetic order, or give one to a crystal that really has none."], "caution": "The crystal's structure or ground state is in some doubt; see the notes after the results.", "structure": {"cell": {"a": 6.227, "c": 11.737}, "sites": [["Zr", "2c", "1/3", "2/3", 0.25], ["V", "2a", 0, 0, 0.25], ["Cl", "12i", 0.0141, 0.3343, 0.1289]], "relaxed_in": "r²SCAN+U+rVV10 (U = 1 eV on V)", "starting_structure": "a calculated one, made by putting other elements into a structure from the Materials Project or the Crystallography Open Database and relaxing it with the learned potential PET-OMat"}, "values": {"filled_shells": {"Zr 4d": {"electrons_per_atom": 2.4, "centre_eV": null, "lower_mark_eV": null, "upper_mark_eV": -3.1}, "V 3d": {"electrons_per_atom": 3.6, "centre_eV": -0.91, "lower_mark_eV": -4.3, "upper_mark_eV": 0.0}, "Cl 3p": {"electrons_per_atom": 5.4, "centre_eV": -3.57, "lower_mark_eV": -5.0, "upper_mark_eV": -2.4}}, "shares_within_0.3_eV_of_the_valence_band_top_percent": {"V 3d": 84, "Cl 3p": 13, "Zr 4d": 2, "the rest": 1}, "shares_within_0.3_eV_of_the_conduction_band_bottom_percent": {"Zr 4d": 77, "Cl 3p": 16, "V 3d": 3, "the rest": 4}, "shares_of_the_highest_filled_state_percent": {"V 3d": 83, "Cl 3p": 16, "the rest": 1}, "shares_of_the_lowest_empty_state_percent": {"Zr 4d": 75, "Cl 3p": 15, "V 3d": 4, "the rest": 5}}, "ground_state": {"method": "r²SCAN+U+rVV10", "program": "our DFT code", "energy_above_hull_meV_per_atom": 0, "magnetic_order": "antiferromagnetic", "kind_of_order_is_decided_in_this_method": false}, "notes_on_the_results": {"notes": ["Part of Zr 4d lies far down, among the s bands, which pull its lower mark down to −13.8 eV, and can pull its centre too, which comes out at −5.16 eV, so neither is given as a value.", "The remaining notes are on the crystal's structure and ground state.", "The magnetic order is undecided, since the lowest states are too close to rank with confidence.", "The gap depends on the order: in r²SCAN+U+rVV10 and on the same k-points, another state, with a net moment of 3.0 μB per formula unit, has a gap that is 0.07 eV narrower."]}, "run_times": {"this_property": ["Our DFT code, r²SCAN+U+rVV10 single point with density of states (16 atoms, 75 k-points, 605-point k-mesh for the density of states, spin-polarised): 64 s on 16 vCPUs (AMD EPYC)."]}}